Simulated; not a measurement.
{"formula": "Li7AmO6", "space_group": "R3", "property": "magnetic ground state among collinear orders", "method": {"name": "r²SCAN", "program": "dft", "known_error": "On compounds of Ce, Yb and the actinides in our tests, it told rightly whether a magnet has a net moment or is an antiferromagnet in 29 of 41, and gave moments to 30 of 43 that have no magnetic order."}, "notes": ["The moments are spins alone, and a site's is that within a sphere whose radius is about 0.4 of its atom's shortest bond.", "A label such as O1 counts that element's sites, in the structure's order.", "The values with spin–orbit coupling rest on a further run, with no atom moved and the spins started along c. All the others leave it out.", "Nearly all the compounds of Am from which the hull is built are copies of like elements' compounds, so a missing competing phase is likelier than usual.", "A partly filled 5f shell has several states in r²SCAN, and a calculation can end in one that is up to 0.1 eV per atom above the lowest, with another gap and another ranking of the magnetic orders. In our tests against measurement, r²SCAN bound trivalent americium too weakly, by about 0.8 eV for each Am atom, and tetravalent by 0.4. So it can make americium divalent where it really isn't.", "The moments on americium are the spins alone, without the orbital moment, which opposes the spin and is usually as large or larger. The real moments on americium, and their order, may be quite different, or they may vanish.", "r²SCAN puts the filled 5f levels of americium too high and the empty ones too low, so the real gap may be much wider than r²SCAN's, as it was by 1.5 to 2 eV in our tests of three dioxides."], "caution": "Some of these results are doubtful; see the notes after them.", "values": {"magnetic_order": "ferromagnetic", "kind_of_order_is_decided_in_this_method": true, "net_moment_μB_per_formula_unit": 4.0, "magnetisation_T": 0.33, "site_moments_μB": {"Am": 3.97, "O1": -0.09, "O2": -0.08}, "with_spin_orbit": {"sizes_of_spin_moments_μB": {"Am": 3.75}, "net_spin_moment_μB_per_formula_unit": 3.88}, "without_it_on_the_same_k_points": {"sizes_of_spin_moments_μB": {"Am": 3.97}, "net_spin_moment_μB_per_formula_unit": 4.0}, "list_of_orders": [{"order": "parallel spins", "energy_meV_per_magnetic_atom": 0}, {"order": "spins opposed in 2/3 of the Am–Am pairs at 5.61 Å and 1/3 at 6.04 Å", "energy_meV_per_magnetic_atom": 0.8}, {"order": "spins opposed in 2/3 of the Am–Am pairs at 5.61 Å and half at 6.04 Å", "energy_meV_per_magnetic_atom": 1.2}, {"order": "spins opposed in 2/3 of the Am–Am pairs at 5.61 Å and 2/3 at 6.04 Å", "energy_meV_per_magnetic_atom": 1.6}]}, "structure": {"cell": {"a": 5.613, "c": 15.301}, "sites": [["Li", "3a", 0, 0, 0], ["Li", "9b", 0.0048, 0.3865, 0.4699], ["Li", "9b", 0.012, 0.7258, 0.5665], ["Am", "3a", 0, 0, 0.3528], ["O", "9b", 0.0424, 0.6766, 0.1052], ["O", "9b", 0.0452, 0.3422, 0.934]], "relaxed_in": "r²SCAN", "starting_structure": "a guess, made by putting other elements into another crystal's structure, with its cell estimated from like compounds, by learned potentials and a fit to DFT's volumes"}, "ground_state": {"method": "r²SCAN", "program": "dft", "energy_above_hull_meV_per_atom": 24}, "notes_on_the_results": {"notes": ["By their coarse meshes of k-points, the list's energies can be several meV off.", "This is the lowest state found from five collinear starts. The list's distances and energies, per Am, are from rougher runs with fewer k-points, on the structure relaxed from parallel spins. With the full k-points, and relaxed only where that promised a gain, the best other state lies 0.8 meV per Am higher. The list leaves out further states, from +2.5 up."]}}